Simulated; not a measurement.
{"formula": "BiSbTe3", "space_group": "P2/m", "property": "point defect", "of": {"defect": "F on Te's site", "site": ["Te", "1e", 0.5, 0.5, 0]}, "method": {"name": "r²SCAN+rVV10 supercell at one k-point, searched from several starting structures in PBEsol, corrected for its size, and set against HSE06's band edges, with the energies of the states that are stable or nearly so from a larger supercell of 100 atoms", "program": "VASP 6.6.1, with our DFT code for the band edges and the permittivity, and pydefect 0.10.1 for the correction", "known_error": "Twenty donors' levels were 0.15 eV from measured ones on average, but the seven deeper than 0.1 eV were 0.4 off and the worst 1.4; formation energies were 0.5 eV off for Schottky and Frenkel pairs, nearly all in halides, and a like calculation of neutral oxygen vacancies was 0.8 eV off; those tests had no larger supercell."}, "notes": ["F₂ is taken as no richer than at 1000 K and 1 bar, and all else is at 0 K.", "Only the nearest neighbours are listed, so longer bonds may be left out. An element's sites are numbered in the order in which the structure lists them.", "The remaining notes are on the crystal's structure and ground state.", "The ground state's two gaps alone don't show whether spin–orbit coupling has inverted the bands.", "Without spin–orbit coupling, the gap in r²SCAN+rVV10 of a compound of Pb, Bi or Po can be far wider than the real one, as it is in PbTe and Bi₂Te₃.", "With spin–orbit coupling a gap in r²SCAN+rVV10 is usually too narrow, unless the bands are inverted, so it needn't be nearer the real one than the gap without."], "values": {"host_band_gap_eV": 0.63, "stable_charges": [1, -1], "transition_levels": [{"charges": "+1/-1", "above_valence_band_eV": 0.44, "below_conduction_band_eV": 0.2}], "formation_energy_with_fermi_level_at_valence_band_top_eV": {"+1": 0.93, "-1": 1.81}, "formation_energy_with_fermi_level_in_mid_gap_eV": 1.25, "growth_for_these_energies": {"favours_the_defect": "most", "chemical_potentials_from_elements_at_0_K_eV": {"F": -3.45, "Te": -0.22}, "in_equilibrium_with": ["elemental Sb", "solid BiF₃ from the Materials Project"]}}, "structure": {"cell": {"a": 7.521, "b": 4.338, "c": 10.715, "beta": 103.49}, "sites": [["Bi", "2m", 0.3964, 0, 0.1946], ["Sb", "2n", 0.1015, 0.5, 0.8087], ["Te", "1a", 0, 0, 0], ["Te", "1e", 0.5, 0.5, 0], ["Te", "2m", 0.207, 0, 0.6467], ["Te", "2n", 0.2762, 0.5, 0.3593]], "relaxed_in": "r²SCAN+rVV10", "starting_structure": "an ordered model of a disordered alloy, made by putting other elements into a structure from the Materials Project or the Crystallography Open Database and relaxing it with the learned potential PET-OMat"}, "ground_state": {"method": "r²SCAN+rVV10", "program": "our DFT code", "energy_above_hull_meV_per_atom": 0, "magnetic_order": "none"}, "notes_on_the_results": {"notes": ["Charges from +1 to −1 were calculated, in a supercell of 50 atoms whose images lie 11.5 Å apart. There, at one mean-value k-point, away from Γ, VASP relaxed 33 defect structures with PBEsol, and then, with r²SCAN+rVV10, the best at each charge that the defect held. A relaxation stops, often at its first step in the second functional, once it is predicted to gain under 4 meV more in the first or 8 meV in the second, and that gain is counted. One that runs out of steps may have up to 50 meV left. The size correction (after Kumagai and Oba) uses a static permittivity of 23 to 154 by axis, from our DFT code's perturbation theory with r²SCAN. That functional gives this crystal a direct gap of only 0.49 eV, so the permittivity is a rough one, from a coarse k-mesh that avoids the points of high symmetry. Each of three sites of Te had its own search through the charges. The numbers here are for the site Te2, on which the defect costs least in r²SCAN+rVV10, to within 0.05 eV, at a charge of −1. Of the four sites that Te has, only three were calculated.", "Aligned by the mean electrostatic potential, HSE06's valence-band top lies 0.14 eV below r²SCAN+rVV10's, and its conduction-band bottom 0.04 eV above r²SCAN+rVV10's, whose gap is 0.46 eV with the supercell's settings. These values leave out spin–orbit coupling, which narrows the ground state's gap by 0.37 eV. Unless it is said below, a deep level stays put while those edges move, so its depth changes by that edge's shift.", "With r²SCAN+rVV10, VASP also relaxed the states that are stable or nearly so in a larger supercell, of 100 atoms whose images lie 15.1 Å apart, and corrected them likewise. That changed their energies by +0.10 eV at +1 and +0.10 eV at −1. The results include those changes, while the structures and any other state's energy are the first cell's. Counting from the valence-band top, the first cell alone gave (+1/−1) at 0.44 eV.", "The level (+1/−1) takes more than one electron at once (negative U), and there the charge 0 lies 0.19 eV higher by a hydrogen-like estimate.", "At a charge of +1, it has 2 Bi at 2.43 to 2.46 Å and 1 Sb at 2.89 Å, where Te had 2 Sb at 3.21 Å and 4 Bi at 3.23 Å, and lies 1.1 Å off the site. At a charge of −1, it has 1 Sb at 2.45 Å and 2 Bi at 2.50 to 2.58 Å, where Te had 2 Sb at 3.21 Å and 4 Bi at 3.23 Å, and lies 1.3 Å off the site.", "The levels on the other sites are only for information, and are from r²SCAN+rVV10's energies in the first supercell, counted from HSE06's valence-band top. On Te4 it costs 0.01 eV less in mid-gap, and has (+1/−1) at 0.52 eV. On Te1 it costs 0.01 eV more in mid-gap, and has (+1/−1) at 0.42 eV."]}, "run_times": {"this_property": ["Our DFT code, r²SCAN single point, 2 runs (10 atoms): 9 s (30 k-points) and 19 s (120 k-points) on 4 vCPUs (AMD EPYC).", "Our DFT code, r²SCAN single point with band energies (10 atoms, 72 k-points, bands at 124 k-points): 15 s on 16 vCPUs (AMD EPYC).", "Our DFT code, r²SCAN single point with band energies, 3 runs (10 atoms): from 14 s (70 k-points, bands at 4 k-points) to 20 s (72 k-points, bands at 33 k-points) on 4 vCPUs (AMD EPYC), summing to 49 s.", "Our DFT code, HSE06 single point with band energies (10 atoms, 50 k-points, bands at 7 k-points): 4.8 min on 16 vCPUs (AMD EPYC).", "Our DFT code, r²SCAN DFPT permittivity and Born charges with their ground state (10 atoms, 30 k-points): 2.0 min on 16 vCPUs (AMD EPYC).", "Our DFT code, r²SCAN DFPT Γ-point phonons with their ground state (10 atoms, 30 k-points): 6.3 min on 16 vCPUs (AMD EPYC).", "pydefect, finite-size charge corrections, 31 runs: 2 to 5 s each on 4 vCPUs, summing to 1.7 min.", "Its runs, timed or not, include those on the perfect crystal, and any on an element, but not those behind its hull of competing phases."]}}